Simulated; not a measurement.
{"formula": "Hf2FeCo", "space_group": "P4/mmm", "property": "plasma frequency and Fermi velocity", "method": {"name": "r²SCAN", "program": "The DFT code and BoltzTraP2 26.3.1", "known_error": "In our tests on 28 metals, its plasma frequencies missed the measured ones by 13% in the median and were mostly too high, most of all in the magnets Fe and FeSn, at 1.7 and 2.6 times the measured."}, "notes": ["BoltzTraP2 interpolated the bands from 315 irreducible k-points. The sums over the Fermi surface are at 300 K, without spin–orbit coupling. The plasma frequency is Drude's, unscreened. All electrons are taken to have one mean free path λ, which isn't calculated. Correlations that make electrons heavier are left out.", "These are the figures of the magnetic order that is given, and can change much with that order.", "The remaining notes are on the crystal's structure and ground state.", "r²SCAN puts the magnetic metals Cr, Fe and Co too low in energy beside many of their compounds, so one that has been made can seem unstable, most of all where that element is among its competing phases.", "r²SCAN can give a metal moments that are too large, or that the real one lacks, and can choose the wrong order."], "structure": {"cell": {"a": 4.459, "c": 3.154}, "sites": [["Hf", "2e", 0, 0.5, 0.5], ["Fe", "1a", 0, 0, 0], ["Co", "1c", 0.5, 0.5, 0]], "relaxed_in": "r²SCAN", "starting_structure": "a calculated one from the Alexandria database"}, "values": {"plasma_frequency_eV": 4.9, "rms_fermi_velocity_1e5_m_per_s": 5.86, "resistivity_times_mean_free_path_1e-16_ohm_m2": 12.2, "lowest_plasma_frequency_eV": 4.87, "highest_plasma_frequency_eV": 4.95, "resistivity_times_mean_free_path_along_best_axis_1e-16_ohm_m2": 11.7, "resistivity_times_mean_free_path_along_worst_axis_1e-16_ohm_m2": 12.4, "spin_polarisation_of_current_percent": 56}, "ground_state": {"method": "r²SCAN", "program": "dft", "energy_above_hull_meV_per_atom": 29, "magnetic_order": "ferromagnetic"}, "notes_on_the_results": {"notes": ["The plasma frequency is 4.87 eV in the ab plane and 4.95 along c, with a root mean square of 4.90.", "The resistivity times λ is 12.4 × 10⁻¹⁶ Ω m² in the ab plane and 11.7 along c, with a harmonic mean of 12.2.", "The mean plasma frequency is 4.33 eV for the majority spin and 2.28 eV for the minority spin, which add in squares. In these sums the two spins have 0.32 and 0.10 states per eV and atom, with root-mean-square velocities of 5.94 and 5.61 × 10⁵ m/s. With one relaxation time, the current's spin polarisation is 56%, in favour of the majority spin.", "The remaining notes are on the crystal's structure and ground state.", "Another structure of this formula, one built by analogy with a form of Hf₂FeRh, in space group Fm-3m, lies 5 meV per atom below the crystal."]}, "run_times": {"this_property": ["r²SCAN single point with band energies, 3 runs (4 atoms, 3,456 k-points, spin-polarised): from 36 s (bands at 125 k-points) to 38 s (bands at 315 k-points) on 16 vCPUs (Intel Xeon), summing to 1.8 min.", "BoltzTraP2, band interpolation and Boltzmann transport, 2 runs (4 atoms, 12 bands): 9 s (125 irreducible k-points) and 10 s (315 irreducible k-points) on 4 vCPUs (AMD EPYC).", "Together these used 31 vCPU-minutes."]}}